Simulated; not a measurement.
{"formula": "Sc8RuBi2", "space_group": "Immm", "property": "Bader charges", "method": {"name": "r²SCAN, with Bader's analysis of the density", "program": "our DFT code", "known_error": "In our tests on over 100 crystals, our DFT code's and VASP's mean charges of an element differed by 0.01 e in the median, and by about 0.3 e at most, in perchlorates, where our DFT code's match a calculation with all the electrons."}, "notes": ["Sites are numbered by element in the order of the structure's list, and are given only where an element's atoms differ by 0.05 e or more.", "A Bader charge is not an oxidation state: in a salt it's usually smaller, and in an alloy it also counts how the atoms share the space.", "Our own script averages the atoms' charges, and gives any maximum of the density on a bond between two like atoms of a non-metal or metalloid to those atoms.", "Electrons between the atoms, as in an electride, count as an atom's unless the density has a maximum there.", "The values leave out spin–orbit coupling."], "caution": "The crystal's structure or ground state is in some doubt; see the notes after the results.", "values": {"mean_charges_e": {"Sc": 1.04, "Ru": -3.87, "Bi": -2.24}, "charges_of_unlike_sites_e": {"Sc1": 1.07, "Sc2": 0.95, "Sc3": 1.08}, "mean_basin_volumes_Å3": {"Sc": 15.6, "Ru": 41.0, "Bi": 42.8}}, "structure": {"cell": {"a": 5.132, "b": 6.668, "c": 14.69}, "sites": [["Sc", "4g", 0, 0.2447, 0], ["Sc", "4i", 0, 0, 0.1805], ["Sc", "8l", 0, 0.2358, 0.3776], ["Ru", "2b", 0, 0.5, 0.5], ["Bi", "4j", 0.5, 0, 0.3125]], "relaxed_in": "r²SCAN", "starting_structure": "a calculated one from the Alexandria database"}, "ground_state": {"method": "r²SCAN", "program": "our DFT code", "energy_above_hull_meV_per_atom": 117, "magnetic_order": "antiferromagnetic"}, "notes_on_the_results": {"notes": ["The remaining notes are on the crystal's structure and ground state.", "Only some starts reach its moments, and DFT often gives such a metal moments that the real one lacks, so this one's may not be real.", "In its magnetic order, a distortion shifts atoms by up to 0.01 Å, which is averaged out in the structure that is given."]}, "run_times": {"this_property": ["Our DFT code, r²SCAN single point with Bader charges, 2 runs (22 atoms, 240 k-points, spin-polarised): 3.0 to 5.5 min each on 16 vCPUs (AMD EPYC)."]}}